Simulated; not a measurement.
{"material": "amorphous SiO₂/largely crystalline HfO₂ with an oxide layer of 75% Ti and 25% V", "family": "dipole layers between amorphous silica and largely crystalline hafnia", "design": {"dopant": "V", "codopant": "Ti", "share": 75}, "added_cations_1e14_per_cm2": {"Ti": 5.44, "V": 1.81}, "method": "Learned potentials made this structure. NEP89 quenched the two films, and PET-MAD relaxed them, and then, with every mass set to 25 u, melted the middle of the stack at 5000 K, held it at 3200 K for 4.5 ps, cooled it to 1400 K in 9 ps and then to 100 K, and relaxed it. r²SCAN at 500 eV (PAW, Γ point, dipole correction) then relaxed it for up to 12 steps, towards 0.12 eV/Å. Atoms tagged 0 stayed where the potentials put them, and those tagged 2 moved as one body. The undoped stacks' and crystalline oxides' values were calculated beforehand in the DFT code, with the same PAW files. A threshold shift is the vacuum step of a blank, which is the same stack with a layer of HfO₂, less this stack's.", "check_against_measurements": "This method missed its check: for six elements, differences between mean shifts were 0.32 V off, where 0.25 was allowed and predicting no change gives 0.44. That supports a large change's direction, and not its size. The other quantities are unchecked. Measured with Ti alone, in other stacks: about +0.25 V for 1 nm of its oxide (Maeng et al., Applied Physics Letters 96, 082905, 2010). No measured shift was compared for V.", "limits": "There is no silicon channel, gate metal or fixed charge, and the layer was put at the interface by hand. The potentials have no explicit long-range electrostatics. PET-MAD's energies favour large dipoles more than r²SCAN's do, so it probably exaggerates differences between layers. The slab's free faces can set its gap. The melt's height is fixed by an assumed volume for each oxide, which the added thickness mostly repeats.", "note": "This is one small glass. Its step scatters from glass to glass by 0.6 to 1.2 V, depending on the layer, so only the mean of many is a prediction. A state's shares are as the DFT code divides it among the atoms, and another division would give other shares.", "zero_of_the_shifts": "The blank only adds HfO₂ to HfO₂, which should shift nothing, yet its vacuum step lies 0.26 ± 0.05 V from that of the stack with no layer, for an unknown cause. So the zero of these shifts is unsure by about that much, and those from the blank were mostly more negative than the measured ones. This layer's mean shift is negative from the blank and positive from the stack with no layer, so the calculation doesn't show which way it moves a threshold.", "threshold_shift_of_all_cells_V": {"mean": -0.18, "standard_error": 0.066, "cells": 126, "mean_from_the_stack_with_no_layer": 0.095}, "r2SCAN": {"vacuum_step_hafnia_less_silica_eV": -2.204, "slab_gap_eV": 2.409, "highest_filled_state_shares": {"O": 0.95, "Si": 0.0, "Hf": 0.03, "V": 0.0, "Ti": 0.01}, "lowest_empty_state_shares": {"O": 0.25, "Si": 0.0, "Hf": 0.04, "V": 0.7, "Ti": 0.01}, "threshold_shift_V": 0.839, "largest_force_left_eV_per_angstrom": 0.045, "dopants": {"Ti": {"effective_coordination_number": 4.06, "oxygen_bond_angstrom": 1.837, "share_of_its_oxygens_on_Si": 0.35, "share_of_its_oxygens_on_Hf": 0.43}, "V": {"effective_coordination_number": 4.18, "oxygen_bond_angstrom": 1.745, "share_of_its_oxygens_on_Si": 0.11, "share_of_its_oxygens_on_Hf": 0.56}}, "Si_O_Si_bridges": 43, "oxygens_on_one_Si": 10, "O_O_bonds": 0}, "structure_from_the_learned_potentials": {"cell_angstrom": [10.5, 10.5, 29.0], "elements": "O O O O O Si Si O Si Si Si Si O O O O O O Si O O O Si O Si Si O Si Si O O O O O O Si O O O O Si O O O O Si Si Si O O O Si Si Si O O O O O O O Si O O O Si O O Si Si O O Hf O O O Hf Hf O O O O Hf O O Hf O O Hf O Hf O O O Hf O O O O O Hf Hf O O O O O O O Hf O O O O O O O Hf Hf Hf Hf O O O O O Hf O O Hf Hf O O Hf Hf O O Hf Hf O Hf Hf O O O O O O O V O O O Ti Ti O Ti O V Ti O O Ti O Ti O O O O", "tags": "0001110111010010110000111011001110100011000101001010110000100111100011111221121121211121112222111222211222222112111211222111222222121121121112211111111111111111111111111", "positions_angstrom": [[0.65, 7.372, 8.512], [7.923, 1.244, 8.741], [8.606, 9.774, 5.728], [2.712, 0.263, 10.938], [5.295, 6.017, 12.89], [7.535, 7.316, 9.802], [7.054, 9.508, 6.171], [6.975, 6.283, 10.893], [8.146, 2.841, 9.133], [6.802, 6.468, 12.495], [3.577, 5.791, 7.103], [1.682, 7.176, 12.191], [9.646, 9.429, 8.036], [1.666, 3.479, 5.176], [9.095, 7.663, 10.014], [0.365, 2.667, 7.274], [0.014, 3.986, 12.332], [1.698, 6.527, 10.716], [6.63, 6.561, 6.906], [2.725, 1.775, 6.798], [2.504, 6.864, 6.504], [7.392, 6.573, 8.351], [3.304, 9.845, 12.11], [2.632, 6.267, 13.122], [3.399, 0.793, 14.927], [6.426, 0.661, 8.478], [5.519, 0.423, 9.778], [0.237, 3.219, 10.914], [10.016, 9.482, 6.468], [9.395, 3.806, 5.403], [0.514, 1.609, 11.024], [9.486, 3.295, 9.889], [4.713, 9.211, 11.649], [0.58, 0.2, 6.284], [6.832, 0.308, 11.938], [1.262, 1.297, 7.287], [8.175, 3.65, 7.716], [7.003, 2.709, 5.477], [6.981, 3.017, 10.283], [3.69, 4.923, 11.111], [0.353, 3.848, 6.127], [1.536, 0.612, 8.716], [5.041, 6.431, 7.195], [3.504, 0.229, 13.42], [3.737, 4.37, 6.357], [5.004, 3.346, 14.424], [5.783, 1.675, 5.786], [3.136, 2.977, 5.792], [3.554, 10.001, 15.928], [4.432, 2.27, 5.059], [2.255, 8.659, 12.313], [7.929, 3.869, 6.13], [2.449, 5.209, 10.082], [1.254, 0.385, 10.279], [6.676, 9.743, 7.744], [6.801, 7.912, 6.001], [5.627, 1.62, 7.421], [6.175, 0.134, 5.344], [5.899, 7.591, 15.334], [0.434, 5.36, 6.744], [0.163, 8.031, 6.051], [10.227, 8.496, 9.238], [0.436, 9.468, 10.331], [4.583, 1.916, 15.053], [6.762, 8.698, 10.114], [0.928, 6.899, 6.957], [2.892, 5.455, 8.534], [7.207, 5.324, 6.019], [6.0, 9.852, 10.925], [3.861, 5.305, 12.689], [1.478, 3.926, 10.128], [3.72, 4.11, 13.78], [7.01, 0.729, 17.12], [1.528, 0.086, 21.928], [10.272, 8.192, 23.938], [6.722, 6.343, 20.282], [4.736, 9.986, 19.894], [3.275, 1.503, 22.412], [7.929, 5.47, 13.108], [8.361, 0.247, 18.589], [6.776, 0.133, 23.883], [0.258, 6.185, 15.324], [10.273, 6.752, 22.415], [7.476, 4.065, 19.098], [3.606, 3.942, 20.002], [8.574, 2.33, 19.479], [5.024, 7.866, 22.124], [10.095, 1.155, 20.351], [1.477, 0.439, 19.629], [8.896, 8.199, 14.993], [5.024, 9.339, 23.513], [8.535, 5.338, 21.929], [3.274, 0.134, 23.884], [8.521, 7.864, 22.127], [5.044, 6.198, 16.492], [3.486, 1.205, 20.194], [7.052, 8.012, 12.976], [6.77, 8.192, 23.941], [5.024, 2.617, 22.121], [6.776, 5.382, 23.884], [5.024, 4.089, 23.512], [1.494, 4.147, 20.015], [2.879, 9.244, 19.613], [10.277, 5.383, 23.888], [3.274, 5.384, 23.886], [3.275, 8.194, 23.939], [8.535, 0.086, 21.929], [1.527, 5.336, 21.929], [10.276, 0.132, 23.886], [7.529, 4.085, 16.926], [7.011, 6.247, 17.355], [8.525, 2.615, 22.126], [3.182, 6.688, 20.342], [6.584, 9.054, 19.921], [1.534, 5.516, 18.566], [1.524, 7.864, 22.128], [4.918, 4.72, 18.019], [8.663, 5.6, 19.722], [3.273, 6.754, 22.413], [6.772, 6.753, 22.415], [1.525, 9.339, 23.514], [8.653, 3.975, 15.256], [1.133, 8.731, 14.94], [1.401, 2.449, 19.041], [5.029, 0.09, 21.928], [10.276, 2.942, 23.936], [8.525, 9.338, 23.514], [6.773, 2.943, 23.937], [1.527, 2.615, 22.124], [1.527, 4.088, 23.513], [8.727, 9.559, 20.049], [3.277, 2.942, 23.938], [6.864, 1.673, 20.33], [4.817, 5.674, 19.776], [6.774, 1.505, 22.413], [10.418, 6.579, 20.367], [9.324, 5.285, 17.727], [8.528, 4.088, 23.513], [1.489, 7.62, 19.512], [5.267, 0.519, 18.306], [4.621, 2.608, 18.654], [10.276, 1.501, 22.412], [5.026, 5.339, 21.927], [5.884, 2.998, 13.107], [1.357, 0.301, 17.659], [3.288, 7.072, 16.122], [3.308, 2.483, 17.311], [0.16, 7.269, 12.818], [6.937, 8.991, 17.295], [6.846, 7.769, 18.389], [8.526, 2.335, 17.436], [0.758, 3.663, 16.604], [7.02, 10.483, 15.255], [6.935, 2.154, 11.925], [9.006, 4.073, 13.495], [0.216, 9.206, 19.891], [2.383, 8.61, 16.321], [5.014, 7.354, 18.422], [10.417, 7.617, 14.519], [0.463, 5.32, 17.02], [1.256, 7.922, 17.596], [8.442, 2.507, 12.774], [7.093, 8.719, 14.705], [6.128, 2.567, 17.229], [1.618, 2.019, 16.964], [1.97, 1.491, 15.231], [9.921, 3.92, 20.065], [5.716, 4.446, 15.457], [8.522, 7.698, 19.057]]}, "structure_after_r2SCAN": {"cell_angstrom": [10.5, 10.5, 29.0], "elements": "O O O O O Si Si O Si Si Si Si O O O O O O Si O O O Si O Si Si O Si Si O O O O O O Si O O O O Si O O O O Si Si Si O O O Si Si Si O O O O O O O Si O O O Si O O Si Si O O Hf O O O Hf Hf O O O O Hf O O Hf O O Hf O Hf O O O Hf O O O O O Hf Hf O O O O O O O Hf O O O O O O O Hf Hf Hf Hf O O O O O Hf O O Hf Hf O O Hf Hf O O Hf Hf O Hf Hf O O O O O O O V O O O Ti Ti O Ti O V Ti O O Ti O Ti O O O O", "tags": "0001110111010010110000111011001110100011000101001010110000100111100011111221121121211121112222111222211222222112111211222111222222121121121112211111111111111111111111111", "positions_angstrom": [[0.65, 7.372, 8.512], [7.923, 1.244, 8.741], [8.606, 9.774, 5.728], [2.708, 0.112, 10.952], [5.472, 5.657, 12.829], [7.587, 7.204, 9.824], [7.054, 9.508, 6.171], [7.186, 6.075, 10.892], [8.156, 2.837, 9.131], [6.987, 6.093, 12.493], [3.577, 5.791, 7.103], [1.791, 6.903, 12.246], [9.646, 9.429, 8.036], [1.666, 3.479, 5.176], [9.117, 7.638, 10.03], [0.365, 2.667, 7.274], [0.095, 3.782, 12.351], [1.724, 6.302, 10.762], [6.63, 6.561, 6.906], [2.725, 1.775, 6.798], [2.504, 6.864, 6.504], [7.392, 6.573, 8.351], [3.276, 9.587, 12.042], [2.876, 6.086, 13.115], [3.584, 0.265, 14.93], [6.426, 0.661, 8.478], [5.541, 0.354, 9.785], [0.279, 3.102, 10.881], [10.016, 9.482, 6.468], [9.395, 3.806, 5.403], [0.528, 1.506, 11.03], [9.512, 3.24, 9.888], [4.655, 8.968, 11.49], [0.58, 0.2, 6.284], [6.811, 0.06, 11.924], [1.262, 1.297, 7.287], [8.175, 3.65, 7.716], [7.003, 2.709, 5.477], [7.002, 2.964, 10.296], [3.754, 4.7, 11.065], [0.353, 3.848, 6.127], [1.536, 0.612, 8.716], [5.041, 6.431, 7.195], [3.592, -0.144, 13.388], [3.737, 4.37, 6.357], [5.061, 2.944, 14.379], [5.783, 1.675, 5.786], [3.136, 2.977, 5.792], [3.877, 9.461, 15.866], [4.432, 2.27, 5.059], [2.185, 8.444, 12.278], [7.929, 3.869, 6.13], [2.503, 5.048, 10.059], [1.272, 0.308, 10.265], [6.676, 9.743, 7.744], [6.801, 7.912, 6.001], [5.627, 1.62, 7.421], [6.175, 0.134, 5.344], [6.268, 6.858, 15.428], [0.434, 5.36, 6.744], [0.163, 8.031, 6.051], [10.218, 8.48, 9.228], [0.437, 9.421, 10.322], [4.625, 1.519, 14.987], [6.722, 8.523, 10.1], [0.928, 6.899, 6.957], [2.892, 5.455, 8.534], [7.207, 5.324, 6.019], [5.956, 9.685, 10.869], [4.007, 5.022, 12.647], [1.526, 3.768, 10.072], [3.834, 3.804, 13.718], [7.39, -0.042, 17.232], [1.946, -0.841, 22.028], [10.69, 7.264, 24.038], [7.15, 5.518, 20.393], [5.159, 9.127, 19.969], [3.693, 0.575, 22.512], [8.031, 5.03, 13.131], [8.851, -0.561, 18.599], [7.195, -0.794, 23.983], [0.602, 5.46, 15.434], [10.691, 5.824, 22.515], [7.828, 3.218, 19.244], [3.985, 3.074, 20.047], [8.987, 1.496, 19.555], [5.442, 6.938, 22.224], [10.488, 0.256, 20.443], [1.898, -0.448, 19.755], [9.207, 7.491, 15.222], [5.443, 8.412, 23.613], [8.954, 4.41, 22.029], [3.693, -0.794, 23.984], [8.94, 6.936, 22.227], [5.358, 5.584, 16.62], [3.872, 0.31, 20.312], [7.297, 7.591, 13.077], [7.189, 7.264, 24.041], [5.442, 1.69, 22.221], [7.194, 4.455, 23.984], [5.443, 3.161, 23.612], [1.883, 3.331, 20.082], [3.303, 8.36, 19.67], [10.696, 4.455, 23.988], [3.693, 4.457, 23.986], [3.694, 7.266, 24.039], [8.954, -0.842, 22.029], [1.945, 4.409, 22.029], [10.695, -0.796, 23.986], [7.803, 3.334, 17.03], [7.357, 5.497, 17.462], [8.943, 1.687, 22.226], [3.559, 5.756, 20.432], [7.035, 8.266, 20.033], [1.899, 4.659, 18.587], [1.942, 6.937, 22.228], [5.338, 3.934, 18.108], [9.057, 4.752, 19.829], [3.691, 5.826, 22.513], [7.19, 5.826, 22.515], [1.943, 8.411, 23.614], [8.799, 3.408, 15.296], [1.446, 8.094, 15.169], [1.764, 1.565, 19.156], [5.448, -0.837, 22.028], [10.695, 2.014, 24.036], [8.943, 8.41, 23.614], [7.191, 2.016, 24.037], [1.946, 1.687, 22.224], [1.945, 3.16, 23.613], [9.147, 8.776, 20.107], [3.695, 2.015, 24.038], [7.355, 0.712, 20.429], [5.245, 4.823, 19.882], [7.192, 0.577, 22.513], [10.852, 5.656, 20.457], [9.634, 4.472, 17.831], [8.946, 3.161, 23.613], [1.883, 6.758, 19.567], [5.639, -0.261, 18.413], [4.952, 1.806, 18.65], [10.694, 0.574, 22.512], [5.444, 4.411, 22.027], [5.971, 2.656, 13.074], [1.884, -0.618, 17.753], [3.706, 6.655, 16.4], [3.598, 1.728, 17.348], [0.336, 6.802, 13.02], [7.292, 8.206, 17.417], [7.264, 6.979, 18.519], [8.847, 1.59, 17.506], [0.997, 2.83, 16.727], [7.349, 9.802, 15.378], [6.991, 1.897, 11.833], [9.111, 3.64, 13.506], [0.636, 8.334, 20.013], [2.684, 8.144, 16.57], [5.427, 6.588, 18.649], [10.742, 6.969, 14.747], [0.758, 4.507, 17.086], [1.551, 7.146, 17.708], [8.549, 2.158, 12.654], [7.427, 8.05, 14.842], [6.436, 1.777, 17.213], [1.906, 1.222, 17.112], [2.102, 0.779, 15.363], [10.321, 3.054, 20.132], [5.799, 3.897, 15.498], [8.944, 6.879, 19.15]]}, "run_times": ["melt and quench of 2 cells with the learned potential PET-MAD, 64 runs (169 atoms): 1,965 to 6,290 s each on 4 vCPUs (AMD EPYC, Intel Xeon).", "r²SCAN relaxation, 128 runs (169 atoms): 113 to 1,026 s each on 16 vCPUs (AMD EPYC, Intel Xeon).", "HSE06 single point, 4 runs (169 atoms): 698 to 1,092 s each on 16 vCPUs (AMD EPYC, Intel Xeon)."]}